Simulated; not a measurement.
{"title": "H₂O replacing H on (*C)₂(*CH)CH, on diamond(100)-(2×1), with one H on each dimer atom", "sort": "exchange of an end group", "process": "chemical etching, by neutral molecules or atoms in a vacuum, with no ions, light or solvent", "equation": "(*C)₂(*CH)CH + H₂O(g) → (*C)₂(*CH)C(OH) + H₂(g)", "notation": "A star marks an atom that is bound to the rest of the solid, a dot a dangling bond, and (g) one molecule or atom in the gas.", "surface": "diamond(100)-(2×1), with one H on each dimer atom.", "molecules": ["H₂O, water"], "series": [{"series": "A molecule breaks one of a surface atom's bonds (the proton's relay: none; the surface: diamond(100)-(2×1), with one H on each dimer atom; the site: 1; the bond: to H; the atom's end groups: H; the atom's bonds to the solid: 3)", "what_changes": "the etchant", "here": "H₂O"}, {"series": "A molecule breaks one of a surface atom's bonds (the etchant: H₂O; the surface: diamond(100)-(2×1), with one H on each dimer atom; the site: 1; the bond: to H; the atom's end groups: H; the atom's bonds to the solid: 3)", "what_changes": "the proton's relay", "here": "none"}, {"series": "A molecule breaks one of a surface atom's bonds (the etchant: H₂O; the proton's relay: none; the atom's end groups: H; the atom's bonds to the solid: 3; the kind of bond: an end group's)", "what_changes": "the surface and its site", "here": "diamond(100)-(2×1), with one H on each dimer atom; site 1; (*C)₂(*CH)CH; bond to H"}], "method": {"slab": "The slab was cut from the bulk crystal, with 8 atomic layers and a back of H-ended dimers. The lowest 3 layers and their H are held. For this record DFT relaxed all but the 64 held atoms of the slab's 160 (C₁₂₈H₃₂), in a periodic cell of 10.06 by 10.06 Å at 90° (1.01 nm²) that is 25 Å high. The cell's sides and the held atoms' places were set beforehand, with our DFT code, another plane-wave PAW code.", "dft": "Plane-wave PAW DFT in VASP 6.6.1, with a cutoff of 500 eV, a 2×2 mesh of k-points shifted from Γ by 0.5 and 0.5 of a step, Gaussian smearing of 0.01 eV and a dipole correction. Each gas is one molecule in a box, at the same cutoff. The PAW datasets are VASP's C_GW_new, H_GW and O_GW_new, whose projectors are applied in real space on slabs. Structures were converged on r²SCAN+rVV10's own forces, to 0.03 eV/Å unless a doubt says otherwise, by our optimiser, in which a learned potential only chooses the next point. Each energy is then a single point from a fresh start, with its total moment held at a whole number. Where a closed shell on a slab had orbitals that polarise easily, or a narrow gap, a start with opposed moments was tried too, and a triplet if that won, if the gap was narrow or, in r²SCAN+rVV10, if one atom had filled and empty levels close together. A molecule with a small gap was tried at other total moments. Other methods began from r²SCAN+rVV10's moments, and on a slab kept an open shell's total. The lowest state is given, and that search can miss a lower one. The values in HSE06-D3(BJ), rev-vdW-DF2 and RPBE are such single points on r²SCAN+rVV10's structures, and not those methods' own minima or saddles. RPBE has no dispersion term, so can put a state that dispersion binds, as it does a large adsorbed molecule, far too high. Short launches in RPBE start each run, seed its spins, and print the charges of r²SCAN+rVV10's orbitals, which they then hold still. Their energies and forces, of which VASP can warn, aren't used. HSE06's exact exchange is on VASP's coarser grid (PRECFOCK = Fast), which by an estimate puts about 1% of such cases off by 0.02 to 0.05 eV, or over 10% of a small value.", "search": "Paths were searched with the potential PET-MAD (PET-MAD-S 1.6, learned from r²SCAN without spin), with D3(BJ) added. From 1 choice of reacting atoms it relaxed 144 poses with the bonds half made, tried to climb from 22 of them to saddles, and drove the bonds from 10 other starts, and found 26 paths, repeats included. One of the lowest paths was then tried in DFT. Each saddle has a negative curvature in DFT, and was followed down on both sides. A lower path, or another reaction altogether, may exist. Any barrier between the gas and the path's start wasn't searched for in DFT. Beside those counts, a second search from 40 new starts, with another learned potential, offered DFT no further path. The lowest product was also sought by a second search, from new starts.", "clusters": "A value “on a cluster” is the slab's in HSE06-D3(BJ), plus the named method's less HSE06-D3(BJ)'s on C4H12O, which is cut from each structure around the reacting atoms, with H on its 8 cut bonds. A gas is its own cluster. Those runs are PySCF's, all-electron and scalar-relativistic (X2C), with density fitting and no counterpoise correction. The functionals are in x2c-TZVPPall with added diffuse functions, and the VV10 and rVV10 terms are evaluated on densities that were converged without them. CCSD(T) is on restricted Hartree–Fock orbitals in x2c-TZVPPall, with a frozen core, and without the empty natural orbitals that MP2 and HSE06 hardly fill. MP2 adds those orbitals and the step to x2c-QZVPPall with diffuse functions, without extrapolating. Whatever the cluster leaves out, such as most of a molecule's binding by dispersion, stays the hybrid's. As a test of the cut, the change from r²SCAN+rVV10 to HSE06-D3(BJ) in the reaction energy differs by 0.03 eV between cluster and slab, or 3% of that value. In six steps of deposition, ωB97M-V's values on a cluster lay a mean 0.07 eV (6%) from its values on the whole slab in our DFT code, mostly binding more, and 0.19 eV (25%) for one adsorption.", "zero_point_terms": "They are harmonic, from the vibrations of 9 atoms at and around the reacting bonds, with all the others held. DFT's are from central differences of 0.03 Å, which soften the turning of an X–H, so that a free H₂'s or HF's reads up to about 200i cm⁻¹. "}, "known_errors": ["Where 17 saddles from the same search were set against experiments, mostly for small molecules on silicon and metals, r²SCAN+rVV10's energy from the gas was off by 0.38 eV on average (70% of their mean size), and too low in 16. Against seven measured activation energies of eliminations from silanes, halodisilanes and germanes in the gas, r²SCAN+rVV10 with zero-point terms was off by 0.18 eV on average (8%), and missed our mark on the changes between like reactions (0.28 eV off, or about 100% of their mean size). On those molecules ωB97M-V (7%) and CCSD(T) (5%) met our marks. The highest step of one atom's removal didn't predict the measured activation energies of eight whole etches of Si and SiO₂, and missed our mark. Three of those, all by halogens or their atoms, had a stage for which no path to a stable product was found, and the other five were off by 0.8 eV on average (about 80%). These checks, and any counts of repeated searches, are from calculations in our DFT code, another code. The quickest 26 of 28 steps that were searched afresh in both codes had the same sort of outcome, though in one a search found only a part of the path. Their r²SCAN+rVV10 barriers and other energies differed by a mean 0.018 eV (under 2%), and by at most 0.05 eV but for two reaction energies (0.13 and 0.28 eV), whose searches probably found different products. The other 2 weren't compared.", "In a random 44 steps with a whole barrier, a harder search from another seed moved that by a mean 0.04 eV (3%), and lowered no highest saddle by over 0.05 eV, but in two it found only a barrier 0.3 or 0.5 eV (5 or 48%) higher. Of eight with a partial or stray path, it lowered one by 1.05 eV (75% of those barriers' mean). Of 11 with no barrier, it gave a saddle in one. ", "Energies are electronic ones, extrapolated to no smearing, with no zero-point, thermal or entropy terms and no spin–orbit coupling. They hold for this slab and coverage, and the slab's size wasn't varied for this case."], "reacting_bonds": {"mechanism_searched": "The reacting C atom gains OH, and the H atom from which it parts gains H.", "site_and_mechanism": "directly", "bonds_to_form": ["C113–O161", "H145–H162"], "bonds_to_break": ["O161–H162", "C113–H145"]}, "outcome": "One saddle was found on the path.", "values": [{"quantity": "barrier", "definition": "The energy of the saddle less that of the path's start.", "eV": {"r²SCAN+rVV10": 4.43, "CCSD(T) on a cluster": null, "HSE06-D3(BJ)": 4.78, "rev-vdW-DF2": 4.22, "RPBE": 4.35, "ωB97M-V on a cluster": null}, "agreement": "The slab's 3 methods with dispersion span 0.56 eV, or 13% of r²SCAN+rVV10's value.", "zero_point_term_to_add_eV": {"r²SCAN+rVV10": -0.29}}, {"quantity": "saddle's energy from the gas", "definition": "The energy of the saddle less that of the reactants apart. It's negative where the saddle lies below the gas's level.", "eV": {"r²SCAN+rVV10": 4.3, "CCSD(T) on a cluster": null, "HSE06-D3(BJ)": 4.67, "rev-vdW-DF2": 4.12, "RPBE": 4.41, "ωB97M-V on a cluster": null}, "agreement": "The slab's 3 methods with dispersion agree on the sign, and span 0.55 eV, or 13% of r²SCAN+rVV10's value. RPBE, without dispersion, has the same sign as r²SCAN+rVV10.", "zero_point_term_to_add_eV": {"r²SCAN+rVV10": -0.27}}, {"quantity": "reverse barrier", "definition": "The energy of the saddle less that of the path's end.", "eV": {"r²SCAN+rVV10": 3.57, "CCSD(T) on a cluster": null, "HSE06-D3(BJ)": 3.83, "rev-vdW-DF2": 3.44, "RPBE": 3.33, "ωB97M-V on a cluster": null}, "agreement": "The slab's 3 methods with dispersion span 0.39 eV, or 11% of r²SCAN+rVV10's value.", "zero_point_term_to_add_eV": {"r²SCAN+rVV10": -0.1}}, {"quantity": "largest rise", "definition": "Each method's own largest rise from one state to a later one, between the reactants and the products, among the states that it calculated. In r²SCAN+rVV10 it's from the path's start to the saddle.", "eV": {"r²SCAN+rVV10": 4.43, "CCSD(T) on a cluster": null, "HSE06-D3(BJ)": 4.78, "rev-vdW-DF2": 4.22, "RPBE": 4.41, "ωB97M-V on a cluster": null}, "agreement": "The slab's 3 methods with dispersion span 0.56 eV, or 13% of r²SCAN+rVV10's value.", "zero_point_term_to_add_eV": {"r²SCAN+rVV10": -0.29}}, {"quantity": "adsorption energy", "definition": "The energy of the path's start less that of the reactants apart. It's negative where the gas binds, before it reacts. Only places near the reacting sites were searched.", "eV": {"r²SCAN+rVV10": -0.13, "CCSD(T) on a cluster": -0.1, "HSE06-D3(BJ)": -0.11, "rev-vdW-DF2": -0.1, "RPBE": 0.06, "ωB97M-V on a cluster": -0.1}, "agreement": "The slab's 3 methods with dispersion agree on the sign, and span 0.03 eV, or 23% of r²SCAN+rVV10's value. RPBE, without dispersion, has the opposite sign to r²SCAN+rVV10.", "zero_point_term_to_add_eV": {"r²SCAN+rVV10": 0.01}}, {"quantity": "reaction energy", "definition": "The energy of the products apart less that of the reactants apart. It's negative where the step releases energy. The surface after was relaxed from this path's end, and may not be in its lowest form.", "eV": {"r²SCAN+rVV10": 0.78, "CCSD(T) on a cluster": 0.89, "HSE06-D3(BJ)": 0.91, "rev-vdW-DF2": 0.73, "RPBE": 1.07, "ωB97M-V on a cluster": 0.87}, "agreement": "The slab's 3 methods with dispersion agree on the sign, and span 0.18 eV, or 23% of r²SCAN+rVV10's value. RPBE, without dispersion, has the same sign as r²SCAN+rVV10.", "zero_point_term_to_add_eV": {"r²SCAN+rVV10": -0.22}}, {"quantity": "reaction energy before anything leaves", "definition": "The energy of the path's end less that of the reactants apart.", "eV": {"r²SCAN+rVV10": 0.72, "CCSD(T) on a cluster": 0.83, "HSE06-D3(BJ)": 0.84, "rev-vdW-DF2": 0.67, "RPBE": 1.08, "ωB97M-V on a cluster": 0.81}, "agreement": "The slab's 3 methods with dispersion agree on the sign, and span 0.17 eV, or 24% of r²SCAN+rVV10's value. RPBE, without dispersion, has the same sign as r²SCAN+rVV10.", "zero_point_term_to_add_eV": {"r²SCAN+rVV10": -0.17}}, {"quantity": "desorption energy of what leaves", "definition": "The energy of the products apart less that of the path's end. It includes the surface's relaxation afterwards, and no barrier to it was searched for.", "eV": {"r²SCAN+rVV10": 0.06, "CCSD(T) on a cluster": 0.07, "HSE06-D3(BJ)": 0.07, "rev-vdW-DF2": 0.06, "RPBE": -0.01, "ωB97M-V on a cluster": 0.07}, "agreement": "The slab's 3 methods with dispersion agree on the sign, and span 0.01 eV.", "zero_point_term_to_add_eV": {"r²SCAN+rVV10": -0.04}}], "rate_constants": {"about": "log₁₀ of rates in s⁻¹ over one saddle at one site, by harmonic transition-state theory. Each takes its method's energies, and r²SCAN+rVV10's quantum vibrations of the atoms that the zero-point terms cover, with those under 50 cm⁻¹ raised to that. The spread is that of the methods with dispersion. It isn't the whole error, since tunnelling, other paths, anharmonic motion and the other atoms' entropy are left out. None is given where a barrier is too low for the theory, or from a molecule that the method binds by under 3kT. They haven't been checked against measurements, and aren't rates of growth or etching.", "tables": [{"of": "From the gas over the saddle. It's for a free site and an ideal gas at 1 Torr, and holds while adsorbed molecules mostly desorb again. None is given where they would mostly fill the site.", "rates": [{"celsius": 25, "log10_per_second": {"r²SCAN+rVV10": -64.3, "HSE06-D3(BJ)": -70.6, "rev-vdW-DF2": -61.2, "RPBE": -66.2}, "spread_in_decades": 9.4}, {"celsius": 250, "log10_per_second": {"r²SCAN+rVV10": -34.6, "HSE06-D3(BJ)": -38.2, "rev-vdW-DF2": -32.9, "RPBE": -35.7}, "spread_in_decades": 5.3}, {"celsius": 600, "log10_per_second": {"r²SCAN+rVV10": -18.5, "HSE06-D3(BJ)": -20.7, "rev-vdW-DF2": -17.5, "RPBE": -19.2}, "spread_in_decades": 3.2}]}, {"of": "From the path's start over the saddle. The molecule can desorb instead, so this doesn't rank gases by how readily they react.", "rates": [{"celsius": 25, "log10_per_second": {"r²SCAN+rVV10": -58.5, "HSE06-D3(BJ)": -64.5, "rev-vdW-DF2": -55.0, "RPBE": null}, "spread_in_decades": 9.5}]}]}, "notes": ["A separate search over sites and conformers found no product of this equation alone that lies more than 0.05 eV below this path's.", "CCSD(T) on a cluster gave no energy for the saddle. A closed shell or a doublet on the cluster can't stand for the slab's spin.", "ωB97M-V on a cluster gave no energy for the saddle. A closed shell or a doublet on the cluster can't stand for the slab's spin."], "states": {"about": "All of these are r²SCAN+rVV10's, unless a key names another method. An atom's number is its place in the cell, and a bonded neighbour is any atom within about 1.3 times the sum of the covalent radii, which at a saddle can be a mere contact. Energies count from the surface before the step, with any arriving gas far away. An imaginary wavenumber is from DFT's curvature along a direction that the optimiser's model gave, so its size is roughly a lower limit. Stiff vibrations are the harmonic ones above 1300 cm⁻¹, of the atoms around the reacting bonds alone. An atom's moment is that within its Voronoi cell. A slab's gap and edges are those of the whole thin slab at its k-points, surface states and underside included, so they aren't the material's own. Those points omit Γ, so they can overstate even the slab's gap, and serve only to compare states. Where a molecule has no bound empty level, its LUMO is a state of its box. The dipole is the whole cell's, and is positive where its positive end is on top. Bader's charges are from VASP's smooth valence density, in basins that critic2 found, and in tests lay up to 0.23 e from those of our DFT code (about 6% of Si's, and 10% of H's). ", "in_order": [{"state": "the surface before the step", "is": "a minimum", "lengths_Å": {"C113–H145": 1.1}, "stiff_vibrations_per_cm": [3018, 3030], "bonded_neighbours_Å": {"C113": "H145 1.10, C98 1.54, C102 1.54, C116 1.62", "H145": "C113 1.10"}, "bader_charges_e": {"C113": 0.03, "H145": -0.04}, "gap_eV": {"r²SCAN+rVV10": 4.36, "HSE06-D3(BJ)": 4.62}, "band_edges_from_the_vacuum_eV": {"r²SCAN+rVV10": {"highest_filled": -4.66, "lowest_empty": -0.3}, "HSE06-D3(BJ)": {"highest_filled": -5.11, "lowest_empty": -0.49}}, "dipole_e_Å": 0.0}, {"state": "the arriving gas", "is": "a molecule of H₂O", "lengths_Å": {"O161–H162": 0.96}, "stiff_vibrations_per_cm": [1629, 3778, 3882], "bonded_neighbours_Å": {"O161": "H162 0.96, H163 0.96", "H162": "O161 0.96"}, "bader_charges_e": {"O161": -1.25, "H162": 0.62}, "homo_lumo_gap_eV": {"r²SCAN+rVV10": 7.19, "HSE06-D3(BJ)": 7.95}}, {"state": "the path's start", "is": "a minimum", "energy_eV": -0.13, "lengths_Å": {"C113–O161": 4.05, "H145–H162": 2.18, "O161–H162": 0.96, "C113–H145": 1.1}, "stiff_vibrations_per_cm": [1621, 2990, 3023, 3746, 3853], "bonded_neighbours_Å": {"C113": "H145 1.10, C102 1.54, C98 1.54, C116 1.62", "H145": "C113 1.10", "O161": "H163 0.96, H162 0.96", "H162": "O161 0.96"}, "bader_charges_e": {"C113": 0.02, "H145": -0.05, "O161": -1.23, "H162": 0.61, "sum over the atoms from the gas": -0.02}, "gap_eV": {"r²SCAN+rVV10": 4.17, "HSE06-D3(BJ)": 4.48}, "dipole_e_Å": -0.04}, {"state": "the saddle", "is": "a saddle", "energy_eV": 4.3, "lengths_Å": {"C113–O161": 2.56, "H145–H162": 1.33, "O161–H162": 1.02, "C113–H145": 3.45}, "angles_deg": {"H162–O161–C113": 89, "H145–C113–O161": 43, "O161–H162–H145": 179, "C113–H145–H162": 48}, "stiff_vibrations_per_cm": [1589, 2490, 3046, 3749], "bonded_neighbours_Å": {"C113": "C102 1.49, C98 1.49, C116 1.58", "H145": "none", "O161": "H163 0.97, H162 1.02", "H162": "O161 1.02"}, "bader_charges_e": {"C113": 0.02, "H145": -0.3, "O161": -1.22, "H162": 0.57}, "moments_muB": {"cell": 0.0, "C113": -0.45, "H145": 0.42}, "gap_eV": {"r²SCAN+rVV10": 0.6, "HSE06-D3(BJ)": 0.97}, "dipole_e_Å": -0.43}, {"state": "the path's end", "is": "a minimum", "energy_eV": 0.72, "lengths_Å": {"C113–O161": 1.42, "H145–H162": 0.75, "O161–H162": 2.59, "C113–H145": 4.53}, "stiff_vibrations_per_cm": [1342, 3015, 3752, 4327], "bonded_neighbours_Å": {"C113": "O161 1.42, C102 1.54, C98 1.54, C116 1.62", "H145": "H162 0.75", "O161": "H163 0.96, C113 1.42", "H162": "H145 0.75"}, "bader_charges_e": {"C113": 0.53, "H145": -0.03, "O161": -1.2, "H162": 0.03}, "gap_eV": {"r²SCAN+rVV10": 4.36, "HSE06-D3(BJ)": 4.64}, "dipole_e_Å": -0.06}, {"state": "the surface after the step", "is": "a minimum", "lengths_Å": {"C113–O161": 1.42}, "stiff_vibrations_per_cm": [1343, 3019, 3755], "bonded_neighbours_Å": {"C113": "O161 1.42, C102 1.54, C98 1.54, C116 1.63", "O161": "H163 0.96, C113 1.42"}, "bader_charges_e": {"C113": 0.53, "O161": -1.2}, "gap_eV": {"r²SCAN+rVV10": 4.35, "HSE06-D3(BJ)": 4.61}, "band_edges_from_the_vacuum_eV": {"r²SCAN+rVV10": {"highest_filled": -4.72, "lowest_empty": -0.37}, "HSE06-D3(BJ)": {"highest_filled": -5.19, "lowest_empty": -0.58}}, "dipole_e_Å": -0.05}, {"state": "the leaving gas", "is": "a molecule of H₂", "lengths_Å": {"H145–H162": 0.74}, "stiff_vibrations_per_cm": [4382], "bonded_neighbours_Å": {"H145": "H162 0.74", "H162": "H145 0.74"}, "bader_charges_e": {"H145": 0.0, "H162": 0.0}, "homo_lumo_gap_eV": {"r²SCAN+rVV10": 10.85, "HSE06-D3(BJ)": 11.46}}]}, "structures": {"about": "Positions in Å of the reacting groups and the atoms that hold them, with the vacuum along +z. The minima and saddles are r²SCAN+rVV10's. The slab is periodic in its plane, so two bonded atoms may be printed a cell apart.", "the path's start": "C98 6.29 8.74 12.31; C102 8.80 8.74 12.31; C113 7.55 8.37 13.12; C116 7.55 6.75 13.10; H145 7.56 8.79 14.13; O161 5.95 10.36 16.26; H162 6.31 10.01 15.44; H163 6.14 9.68 16.91", "the saddle": "C98 6.29 8.76 12.32; C102 8.80 8.76 12.33; C113 7.55 8.33 12.99; C116 7.55 6.76 13.10; H145 9.37 9.53 15.67; O161 7.08 9.13 15.38; H162 8.08 9.29 15.51; H163 6.84 8.51 16.09", "the path's end": "C98 6.29 8.74 12.31; C102 8.81 8.74 12.32; C113 7.55 8.37 13.12; C116 7.55 6.74 13.10; H145 9.83 10.03 16.66; O161 7.62 8.92 14.43; H162 9.31 9.81 16.18; H163 6.83 8.66 14.90"}, "run_times": ["search for the step's paths with the learned potential PET-MAD and D3(BJ) (163 atoms): 11,551 s on 16 vCPUs (AMD EPYC).", "starts for a second search with the learned potential PET-MAD and D3(BJ) (163 atoms): 563 s on 8 vCPUs (AMD EPYC).", "searches for saddles and their ends with a learned potential, and not DFT (163 atoms): 91 s on one shared H100.", "search for the lowest product with the learned potential PET-MAD and D3(BJ) (163 atoms): 469 s on 16 vCPUs (AMD EPYC).", "first guesses at the step's saddles with the learned potential PET-MAD and D3(BJ) (163 atoms): 397 s on 16 vCPUs (Intel Xeon).", "relaxations with a learned potential, and not DFT (161 atoms): 31 s on one shared H100.", "checks of the proposed structures with the learned potential PET-MAD and D3(BJ) (163 atoms): 46 s on 8 vCPUs (AMD EPYC).", "single points of a molecule or a capped cluster in HSE06-D3(BJ), ωB97M-V, r²SCAN+rVV10, in a triple-zeta basis, in PySCF, 6 runs (2 to 17 atoms): 4 to 79 s each on 8 vCPUs (AMD EPYC, Intel Xeon).", "CCSD(T) of a molecule or a capped cluster in a triple-zeta basis, with MP2 in a quadruple-zeta one, in PySCF, 6 runs (2 to 17 atoms): 4 to 94 s each on 8 vCPUs (AMD EPYC, Intel Xeon)."]}